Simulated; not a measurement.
{"formula": "C14H15Cl2N3Zn", "space_group": "P-1", "property": "Bader charges", "method": {"name": "r²SCAN+rVV10, with Bader's analysis of the density", "program": "our DFT code", "known_error": "In our tests on over 100 crystals, our DFT code's and VASP's mean charges of an element differed by 0.01 e in the median, and by about 0.3 e at most, in perchlorates, where our DFT code's match a calculation with all the electrons."}, "notes": ["Sites are numbered by element in the order of the structure's list, and are given only where an element's atoms differ by 0.05 e or more.", "A Bader charge is not an oxidation state: in a salt it's usually smaller, and in an alloy it also counts how the atoms share the space.", "Our own script averages the atoms' charges, and gives any maximum of the density on a bond between two like atoms of a non-metal or metalloid to those atoms."], "caution": "The crystal's structure or ground state is in some doubt; see the notes after the results.", "values": {"mean_charges_e": {"N": -1.33, "H": 0.07, "Zn": 1.18, "C": 0.22, "Cl": -0.68}, "charges_of_unlike_sites_e": {"N1": -1.36, "N2": -1.36, "N3": -1.26, "H1": 0.04, "H2": 0.04, "H3": 0.06, "H4": 0.04, "H5": 0.12, "H6": 0.09, "H7": 0.06, "H8": 0.14, "H9": 0.09, "H10": 0.09, "H11": 0.11, "H12": 0.09, "H13": 0.04, "H14": 0.01, "H15": 0.03, "C1": 0.5, "C2": 0.34, "C3": 0.43, "C4": -0.03, "C5": -0.02, "C6": -0.03, "C7": 0.64, "C8": -0.01, "C9": 0.5, "C10": -0.01, "C11": 0.56, "C12": -0.04, "C13": -0.04, "C14": 0.34}, "mean_basin_volumes_Å3": {"N": 13.1, "H": 6.7, "Zn": 12.1, "C": 10.3, "Cl": 33.1}}, "structure": {"cell": {"a": 6.877, "b": 7.239, "c": 15.157, "alpha": 93.06, "beta": 95.06, "gamma": 95.75}, "sites": [["N", "2i", 0.0067, 0.2324, 0.284], ["N", "2i", 0.1469, 0.2149, 0.4545], ["N", "2i", 0.1907, 0.7317, 0.0791], ["H", "2i", 0.0399, 0.1487, 0.8648], ["H", "2i", 0.0652, 0.3967, 0.8721], ["H", "2i", 0.1107, 0.7309, 0.2074], ["H", "2i", 0.1689, 0.2441, 0.0011], ["H", "2i", 0.1726, 0.6939, 0.3549], ["H", "2i", 0.1759, 0.2245, 0.6761], ["H", "2i", 0.2474, 0.2282, 0.1609], ["H", "2i", 0.2597, 0.7049, 0.6705], ["H", "2i", 0.3057, 0.6742, 0.5111], ["H", "2i", 0.3628, 0.7705, 0.7984], ["H", "2i", 0.3697, 0.1719, 0.5494], ["H", "2i", 0.3887, 0.6584, 0.1799], ["H", "2i", 0.4438, 0.7564, 0.9563], ["H", "2i", 0.4317, 0.5754, 0.0721], ["H", "2i", 0.495, 0.8141, 0.1076], ["Zn", "2i", 0.2837, 0.2124, 0.3412], ["C", "2i", 0.0404, 0.7451, 0.563], ["C", "2i", 0.0398, 0.7284, 0.1403], ["C", "2i", 0.0497, 0.7654, 0.8063], ["C", "2i", 0.052, 0.2427, 0.0445], ["C", "2i", 0.0816, 0.721, 0.4078], ["C", "2i", 0.0962, 0.2336, 0.1345], ["C", "2i", 0.1105, 0.7385, 0.6554], ["C", "2i", 0.1092, 0.2345, 0.6093], ["C", "2i", 0.1439, 0.7474, 0.9913], ["C", "2i", 0.1581, 0.7107, 0.4951], ["C", "2i", 0.2195, 0.2048, 0.5382], ["C", "2i", 0.2453, 0.7628, 0.8415], ["C", "2i", 0.2913, 0.7547, 0.9313], ["C", "2i", 0.3871, 0.6932, 0.111], ["Cl", "2i", 0.4448, 0.9767, 0.3065], ["Cl", "2i", 0.4591, 0.4853, 0.3327]], "relaxed_in": "r²SCAN+rVV10", "starting_structure": "a measured one from the Crystallography Open Database"}, "ground_state": {"method": "r²SCAN+rVV10", "program": "our DFT code", "energy_above_hull_meV_per_atom": 188, "magnetic_order": "none"}, "notes_on_the_results": {"notes": ["The basins leave out 3% of the cell, where the density is under 0.001 electrons per bohr³.", "The remaining notes are on the crystal's structure and ground state.", "In our tests on crystals of molecules, so narrow a gap in r²SCAN+rVV10 was typically 25 to 40% narrower than HSE06's, which may itself be too narrow."]}, "run_times": {"this_property": ["Our DFT code, r²SCAN+rVV10 single point with Bader charges (70 atoms, 60 k-points): 63 s on 16 vCPUs (Intel Xeon)."]}}